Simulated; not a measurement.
{"formula": "Ba2CdAs2", "space_group": "Cmc2_1", "property": "orbital make-up of the electronic states", "method": {"name": "r²SCAN+rVV10, with Löwdin's projections of the states", "program": "our DFT code", "known_error": "In our tests on 61 crystals, our DFT code and VASP agreed within 0.05 eV on a centre and 1 point on a share nine times in ten, but another choice of orbitals often changes a share by 10 to 60% of itself, and typically moves a centre by 0.1 eV, or by 0.3 for an early metal's d and 0.7 for a metal's p."}, "notes": ["Our DFT code projects the states on free atoms' orbitals, made orthogonal by Löwdin's method, and our own script averages over energy, so counts and shares are approximate.", "A shell's centre is the mean energy of the middle 80% of its filled states, over all its element's atoms, and its marks are the means around their 10% and 90% points. Its count includes its share of the bonds, so a formally empty shell has one too.", "In our tests against measurement (in arXiv:1505.05245 and arXiv:2007.11150), r²SCAN put the d states of Zn and Cd 1.6 to 3.2 eV too high.", "Energies are from the valence-band top, and states are counted down to −17 eV. A shell may have gaps between its marks, so its centre is a mean and needn't be a level. Weight in a distant band can pull a mark far out, and the centre too.", "The shares of the highest filled and the lowest empty state are means over any states that are degenerate with them. Those within 0.3 eV can differ, since a flatter band nearby can outweigh that state.", "The rest of the states lies in shells that aren't named, such as most elements' outer s, or in no orbital, as between the atoms. At the lowest empty state it is so large that the named shells are a poor description. Most metals' empty p shells aren't projected on, so their neighbours' counts and shares take in part of that weight.", "The empty d shell of Ba is projected on for the shares, and not for the counts.", "The d shell of Ba is wide enough to take in part of the neighbours' states, so its weight in the filled states can be too high.", "These states are calculated without spin–orbit coupling, which would split Ba 5p."], "caution": "The crystal's structure or ground state is in some doubt; see the notes after the results.", "values": {"filled_shells": {"Ba 5p": {"electrons_per_atom": 6.0, "centre_eV": -13.18, "lower_mark_eV": -13.5, "upper_mark_eV": -12.4}, "Cd 4d": {"electrons_per_atom": 10.0, "centre_eV": -8.54, "lower_mark_eV": -9.1, "upper_mark_eV": -8.1}, "As 4s": {"electrons_per_atom": 1.8, "centre_eV": -9.55, "lower_mark_eV": -11.1, "upper_mark_eV": -7.5}, "As 4p": {"electrons_per_atom": 4.8, "centre_eV": -1.39, "lower_mark_eV": -3.6, "upper_mark_eV": -0.6}}, "shares_within_0.3_eV_of_the_valence_band_top_percent": {"As 4p": 81, "Ba 5d": 14, "Cd 4d": 1, "the rest": 4}, "shares_within_0.3_eV_of_the_conduction_band_bottom_percent": {"Ba 5d": 27, "As 4p": 18, "As 4s": 16, "the rest": 39}, "shares_of_the_highest_filled_state_percent": {"As 4p": 86, "Ba 5d": 10, "Cd 4d": 1, "the rest": 3}, "shares_of_the_lowest_empty_state_percent": {"Ba 5d": 21, "As 4s": 20, "As 4p": 12, "the rest": 47}}, "structure": {"cell": {"a": 4.596, "b": 17.388, "c": 8.071}, "sites": [["Ba", "4a", 0, 0.0388, 0], ["Ba", "4a", 0, 0.204, 0.335], ["Cd", "4a", 0, 0.406, 0.1481], ["As", "4a", 0, 0.1715, 0.7277], ["As", "4a", 0, 0.4403, 0.8001]], "relaxed_in": "r²SCAN+rVV10", "starting_structure": "a measured one from the Crystallography Open Database"}, "ground_state": {"method": "r²SCAN+rVV10", "program": "our DFT code", "energy_above_hull_meV_per_atom": 0, "magnetic_order": "none"}, "notes_on_the_results": {"notes": ["The highest energy at which Ba 5p holds most of the states is −12.74 eV, and the next band begins 2.35 eV above that.", "The remaining notes are on the crystal's structure and ground state.", "Learned potentials relaxed some other structures of this formula and put them higher, and DFT didn't calculate them, so one may still be lower.", "At its size, the gap in r²SCAN+rVV10 is typically 20 to 40% too narrow, by our tests, and can be under half the real one."]}, "run_times": {"this_property": ["Our DFT code, r²SCAN+rVV10 single point with density of states, 2 runs (10 atoms, 196 k-points, 1,183-point k-mesh for the density of states): 63 s to 1.8 min each on 16 vCPUs.", "Of these, the runs added for the analysis of the shells (methods run: r²SCAN+rVV10) used 17 vCPU-minutes.", "Of these, the runs added for the analysis of the band edges (methods run: r²SCAN+rVV10) used 29 vCPU-minutes.", "A calculation may also rest on runs that weren't added for it."]}}